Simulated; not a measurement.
{"formula": "BaNiF5", "space_group": "Immm", "property": "magnetic ordering temperature, exchange couplings and magnons", "method": {"name": "r²SCAN+U (U = 2.4 eV on Ni) fit to collinear orders' energies, with a classical Monte Carlo", "program": "The DFT code and UppASD 6.0.2", "known_error": "On oxides and fluorides with a U it was mostly too low, and came within a quarter of the measured ordering temperature for 7 of 9 in our first test but only 1 of 11 in a second, where it gave 0.1 to 2 times the measured one, and it was far too high for a ferromagnetic iodide."}, "notes": ["These values belong to the calculated collinear order, which may well not be the real one, and another order would have others.", "The couplings are from the energies of collinear orders, with the relaxed crystal held. 16 runs were made, in cells of up to 28 atoms. The k-meshes have 24 to 63 points.", "The model leaves out anisotropy, which can hold a collinear order against a small gain.", "The Curie–Weiss temperature is much rougher than an ordering temperature, and can have the wrong sign where couplings compete.", "A coupling's neighbours are the number of such pairs that an atom of its first site has, on average.", "With the same couplings, quantum spins S would have mean-field and Curie–Weiss temperatures (S + 1)/S times as large as these classical ones.", "With a U the couplings and magnons may still be too strong. Classical spins order too low, which can hide that in the temperature.", "The remaining notes are on the crystal's structure and ground state.", "In our tests on five chlorides and bromides, the gap in r²SCAN with a U was up to 1.5 eV too narrow. We have tested no fluoride, whose gap may be several eV too narrow.", "r²SCAN+U can choose the wrong magnetic order, or give one to a crystal that really has none."], "caution": "Some of these results are doubtful; see the notes after them.", "structure": {"cell": {"a": 4.229, "b": 5.555, "c": 8.004}, "sites": [["Ba", "2a", 0, 0, 0], ["Ni", "2c", 0.5, 0.5, 0], ["F", "2d", 0.5, 0, 0.5], ["F", "8l", 0, 0.2355, 0.3472]], "relaxed_in": "r²SCAN+U (U = 2.4 eV on Ni)", "starting_structure": "a calculated one from the Alexandria database"}, "values": {"neel_temperature_K": null, "mean_field_temperature_K": 212, "curie_weiss_temperature_K": -218, "model_keeps_the_order": false, "magnon_bandwidth_meV": null, "mean_spins_with_what_they_induce_μB": {"Ni": 1.0}, "chief_couplings": [{"pair": "Ni–Ni", "distance_Å": 4.23, "neighbours": 2, "spins": "opposed", "J_meV": -27.7}, {"pair": "Ni–Ni", "distance_Å": 5.31, "neighbours": 8, "spins": "half opposed", "J_meV": -0.03}, {"pair": "Ni–Ni", "distance_Å": 5.56, "neighbours": 2, "spins": "parallel", "J_meV": -0.03}, {"pair": "Ni–Ni", "distance_Å": 6.98, "neighbours": 4, "spins": "opposed", "J_meV": 0.0}, {"pair": "Ni–Ni", "distance_Å": 8.0, "neighbours": 4, "spins": "parallel", "J_meV": 0.0}, {"pair": "Ni–Ni", "distance_Å": 8.46, "neighbours": 2, "spins": "parallel", "J_meV": -0.33}]}, "ground_state": {"method": "r²SCAN+U", "program": "dft", "energy_above_hull_meV_per_atom": 31, "magnetic_order": "antiferromagnetic"}, "notes_on_the_results": {"notes": ["They are fitted to E = −Σ J e·e over pairs of unit vectors, so a positive J favours parallel spins. There are 7 couplings, out to 8.5 Å, which take in those of longer bonds. The fit has no separate term for 2 bonds within that reach, the shortest at 8.00 Å, so their couplings are either missing or taken in by others. The fit misses the energies by 0.00 meV per spin, where those energies span 56 meV per spin.", "All of one atom's couplings add up to: Ni +54.7 meV. In such a sum each counts as positive where it favours this order. In the model, parallel spins lie 56 meV per spin above this order, with the structure held.", "Cooled in UppASD, the model ends in a spiral or canted state, 0.05 meV per spin below this order. That gain is 0.2% of the cooled state's energy. In that state the Ni–Ni pairs at 5.31 Å that are opposed in this order have a mean cosine of −0.02, and the Ni–Ni pairs at 5.56 Å that are parallel in this order have a mean cosine of −0.98.", "In a classical Monte Carlo (UppASD) the cooled state orders at 9.8 K, against 212 K in mean field. Since that state isn't the collinear order that was calculated, only the mean-field figure, which is nearly the same for both, is given as a value. Its couplings of over a twentieth of the strongest join the spins only into chains. The Monte Carlo's figure then rests on what little holds the order together, and on the shape of the sample that was simulated, so it isn't given as a value. Whether and where the real crystal orders would also depend on quantum fluctuations and on the anisotropy, which is left out.", "The remaining notes are on the crystal's structure and ground state.", "The crystal's relaxation moved far from the starting structure.", "The crystal's relaxation began in space group C2/c with 14 atoms in the primitive cell, and ended within 0.03 Å of the higher symmetry of space group Immm.", "The crystal lies 31 meV per atom above another structure of this formula, one built by analogy with a form of BaMnF₅, in space group P2_12_12_1."]}, "run_times": {"this_property": ["r²SCAN+U single point, 15 runs (spin-polarised): from 9 s (28 atoms, 24 k-points) to 22 s (14 atoms, 63 k-points) on 16 vCPUs, summing to 3.4 min.", "r²SCAN+U single point (14 atoms, 63 k-points, spin-polarised): 31 s on 4 vCPUs (Intel Xeon).", "UppASD, classical Heisenberg Monte Carlo temperature scan with the model's ground state (2 spins and 22 couplings per cell, supercells of some thousands of spins): 46 s on 16 vCPUs (AMD EPYC).", "Together these used 68 vCPU-minutes."]}}